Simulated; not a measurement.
{"material": "amorphous In₄₅Sn₂₄Ga₂₁Ge₁₀ oxide", "family": "amorphous oxide semiconductors", "design": {"base": "In", "second": "Ge", "second_percent": 10, "third": "Ga", "third_percent": 21, "fourth": "Sn", "fourth_percent": 24}, "nominal_atomic_percent": {"Ga": 7.87, "Ge": 3.75, "In": 16.85, "O": 62.55, "Sn": 8.99}, "method": "One cell of this glass, which learned potentials quenched from the melt and DFT then relaxed. One cell's values scatter about the glass's. Springs kept the hot anions from pairing. So fast a quench leaves more disorder than a real glass has, and the composition may really crystallise or unmix. VASP then calculated the cells in r²SCAN+rVV10 at one k-point, without spin. A cell counts as relaxed if no force is over 0.15 eV/Å. A learned potential proposes how the ions follow a strain or a field, and directions in which it slides are pinned. That can leave one cell's modulus a fifth too high. The moduli are Voigt's averages, an upper bound. Neighbours are counted within 1.32 times the cation's usual distance to its three nearest anions, and their means are over the cations. The mean bond length averages each kind of bond's median. The formation energy is from the elements' crystals and molecules, whose runs had their own cutoff and k-meshes, with no correction. The electrons' responses are plain r²SCAN's. ε∞ is from our DFT code, by perturbation theory on a 3×3×3 mesh, with the cells as VASP had relaxed them. The ions' part of κ is VASP's, with Born charges from a finite field at one k-point. The spectrum is VASP's, of independent electrons on a 3×3×3 mesh, with the empty bands raised by HSE06's shift. Tauc's line is fitted where α is 30,000 to 200,000 per cm, and no gap is given where it ends well below the cells' lowest transitions. The index is at 633 nm, from our DFT code's ε∞, with that spectrum's dispersion.", "check_against_measurements": {"summary": "Against measurements on dense films and bulk glasses of oxides and oxynitrides, this method's mean error, and its root-mean-square error in a change, were: density 1% low and 5% (45 cases); Young's modulus 18% low and 21% (29 cases); index 1% high and 3% (34 cases); dielectric constant κ 3% low and 37% (76 cases); Tauc gap 13% low and 23% (31 cases, and 1 with no value). Over amorphous materials of all sorts, they were 1% high and 2% for 50 bond lengths, and 1% high and 13% for 53 coordination numbers. No formation energy or thermal conductivity was compared. Those cases had ε∞ from VASP's finite field at one k-point, so the index and κ with our DFT code's ε∞ haven't been compared with measurements.", "properties": {"density": {"bar": "met", "least_change_taken_as_resolved": "12%"}, "Young's modulus": {"bar": "missed, with an error in a change of 21% (23% among films), against a bar of 11% and 64% for predicting no change", "least_change_taken_as_resolved": "26%"}, "refractive index": {"bar": "missed, with an error in a change of 4.1% among films, against a bar of 3.5% and 19% for predicting no change", "least_change_taken_as_resolved": "7%"}, "dielectric constant κ": {"bar": "missed, with an error in a change of 37% (45% among films), against a bar of 15% and 90% for predicting no change", "least_change_taken_as_resolved": "57%"}, "mean bond length": {"bar": "missed, with an error in a change of 2.7% among films, against a bar of 2% and 22% for predicting no change", "least_change_taken_as_resolved": "4%"}, "mean coordination number": {"bar": "missed, with an error in a change of 13% (15% among films), against a bar of 10% and 69% for predicting no change", "least_change_taken_as_resolved": "17%"}}}, "atoms_in_the_cell": {"Ga": 7, "Ge": 4, "In": 17, "O": 62, "Sn": 9}, "density_g_per_cm3": 6.223, "youngs_modulus_gpa": 102.516, "mean_coordination": 5.189, "mean_bond_length_angstrom": 2.044, "formation_energy_ev_per_atom": -1.801, "static_dielectric_constant": 13.474, "refractive_index": 2.091, "bulk_modulus_gpa": 96.16, "shear_modulus_gpa": 38.764, "electronic_dielectric_constant": 4.134, "hse06_gap_between_levels_at_gamma_ev": 2.112, "failures": [], "structure_from_the_learned_potential": {"cubic_cell_side_angstrom": 10.87, "positions_angstrom": {"Ga": [[3.54, 10.176, 3.543], [8.222, 2.997, 2.551], [5.745, 8.187, 5.996], [10.443, 10.25, 2.013], [1.287, 0.084, 5.878], [1.882, 5.208, 8.238], [10.264, 1.524, 4.538]], "Ge": [[8.78, 0.483, 7.158], [3.64, 10.144, 7.447], [10.231, 5.172, 1.536], [10.826, 7.624, 3.379]], "In": [[5.105, 3.278, 3.113], [3.774, 10.752, 0.195], [4.203, 3.634, 10.546], [2.601, 7.687, 5.452], [6.356, 9.48, 9.409], [2.288, 3.346, 4.793], [4.719, 4.87, 6.108], [7.044, 5.942, 7.976], [2.937, 2.307, 8.121], [9.08, 7.423, 9.842], [1.98, 1.803, 2.117], [2.629, 5.443, 2.468], [10.393, 2.74, 8.641], [7.676, 6.145, 3.983], [7.011, 5.446, 0.726], [5.678, 0.881, 5.714], [0.74, 10.294, 9.331]], "O": [[9.289, 4.924, 5.382], [7.168, 4.517, 2.794], [3.174, 7.133, 1.319], [9.421, 2.172, 6.752], [4.479, 10.498, 8.982], [3.272, 1.872, 0.427], [5.027, 9.845, 6.25], [7.642, 3.91, 7.922], [1.16, 1.543, 8.881], [2.845, 3.967, 6.725], [5.581, 9.968, 1.275], [6.564, 6.981, 2.103], [7.121, 1.265, 7.316], [10.225, 7.686, 5.242], [3.607, 0.947, 6.65], [3.297, 8.375, 7.491], [4.891, 2.567, 8.796], [6.658, 2.041, 2.252], [0.933, 5.761, 1.023], [4.334, 4.521, 1.54], [10.171, 10.793, 5.677], [8.75, 2.497, 4.261], [8.158, 9.71, 6.957], [1.386, 3.762, 2.913], [4.911, 5.468, 8.198], [0.195, 0.851, 2.999], [3.852, 4.735, 4.183], [9.719, 6.253, 2.932], [8.55, 0.129, 1.721], [0.064, 4.661, 8.06], [2.477, 6.575, 9.477], [9.689, 0.234, 8.644], [6.044, 7.956, 7.865], [7.605, 10.778, 4.474], [4.952, 8.182, 10.445], [9.75, 3.509, 1.717], [9.666, 9.075, 3.322], [1.757, 10.256, 7.482], [5.116, 0.247, 3.79], [1.499, 6.84, 3.84], [7.099, 6.648, 9.909], [4.266, 8.483, 3.482], [0.507, 8.477, 1.816], [10.678, 0.044, 0.283], [8.814, 2.354, 9.949], [7.248, 7.939, 4.924], [0.983, 1.859, 5.473], [9.123, 5.764, 0.328], [2.233, 9.747, 4.855], [3.439, 2.062, 3.641], [6.815, 0.642, 10.067], [8.959, 6.847, 7.788], [1.444, 6.386, 6.741], [6.785, 5.325, 5.828], [2.482, 3.929, 9.406], [2.66, 10.634, 2.024], [4.495, 6.913, 5.664], [2.344, 9.413, 10.364], [0.106, 8.167, 9.757], [6.354, 3.745, 10.657], [8.218, 9.275, 10.243], [6.007, 2.916, 5.262]], "Sn": [[8.786, 9.24, 5.131], [10.337, 6.087, 6.612], [6.846, 2.469, 9.149], [1.571, 7.659, 0.178], [4.252, 7.241, 8.827], [7.923, 3.482, 5.949], [6.753, 0.076, 2.651], [8.767, 0.357, 10.562], [4.945, 8.022, 1.673]]}}, "structure_relaxed_by_dft": {"cubic_cell_side_angstrom": 10.853, "positions_angstrom": {"Ga": [[3.531, 10.182, 3.539], [8.21, 2.967, 2.522], [5.739, 8.168, 5.971], [10.441, 10.237, 2.017], [1.303, 0.112, 5.88], [1.894, 5.195, 8.206], [10.238, 1.529, 4.542]], "Ge": [[8.771, 0.475, 7.142], [3.623, 10.12, 7.429], [10.239, 5.135, 1.535], [10.809, 7.611, 3.37]], "In": [[5.088, 3.265, 3.098], [3.782, 10.742, 0.185], [4.194, 3.652, 10.511], [2.611, 7.674, 5.424], [6.368, 9.47, 9.358], [2.263, 3.367, 4.782], [4.72, 4.842, 6.101], [7.036, 5.931, 7.974], [2.921, 2.295, 8.11], [9.063, 7.404, 9.86], [1.962, 1.811, 2.096], [2.638, 5.446, 2.456], [10.375, 2.746, 8.638], [7.672, 6.129, 3.97], [6.996, 5.427, 0.735], [5.655, 0.89, 5.723], [0.732, 10.269, 9.321]], "O": [[9.284, 4.913, 5.38], [7.164, 4.498, 2.783], [3.183, 7.136, 1.315], [9.405, 2.176, 6.743], [4.474, 10.486, 8.955], [3.281, 1.885, 0.423], [5.018, 9.829, 6.236], [7.621, 3.9, 7.912], [1.147, 1.53, 8.859], [2.834, 3.971, 6.723], [5.575, 9.958, 1.301], [6.56, 6.973, 2.114], [7.107, 1.258, 7.307], [10.202, 7.666, 5.236], [3.568, 0.944, 6.617], [3.298, 8.345, 7.472], [4.878, 2.57, 8.753], [6.627, 2.03, 2.235], [0.948, 5.751, 1.007], [4.342, 4.533, 1.528], [10.152, 10.776, 5.686], [8.719, 2.498, 4.251], [8.13, 9.679, 6.958], [1.365, 3.781, 2.9], [4.898, 5.452, 8.205], [0.209, 0.849, 3.012], [3.845, 4.728, 4.17], [9.711, 6.228, 2.922], [8.545, 0.169, 1.731], [0.065, 4.654, 8.036], [2.48, 6.555, 9.464], [9.664, 0.216, 8.64], [6.045, 7.94, 7.848], [7.609, 10.765, 4.476], [4.957, 8.196, 10.434], [9.761, 3.462, 1.704], [9.642, 9.059, 3.312], [1.746, 10.221, 7.478], [5.109, 0.272, 3.797], [1.506, 6.831, 3.824], [7.076, 6.634, 9.909], [4.269, 8.478, 3.497], [0.507, 8.459, 1.802], [10.674, 0.057, 0.288], [8.794, 2.347, 9.936], [7.239, 7.934, 4.894], [0.971, 1.886, 5.481], [9.114, 5.724, 0.329], [2.226, 9.741, 4.846], [3.404, 2.066, 3.63], [6.794, 0.633, 10.052], [8.952, 6.839, 7.796], [1.447, 6.384, 6.717], [6.784, 5.331, 5.822], [2.456, 3.913, 9.405], [2.658, 10.624, 2.005], [4.492, 6.88, 5.656], [2.351, 9.397, 10.341], [0.103, 8.156, 9.74], [6.338, 3.733, 10.638], [8.203, 9.256, 10.266], [5.985, 2.925, 5.265]], "Sn": [[8.779, 9.222, 5.131], [10.324, 6.081, 6.612], [6.829, 2.461, 9.136], [1.574, 7.647, 0.169], [4.252, 7.236, 8.825], [7.911, 3.48, 5.941], [6.747, 0.076, 2.662], [8.752, 0.357, 10.555], [4.947, 8.019, 1.682]]}}, "run_times": ["r²SCAN response to a field in our DFT code, 4 runs (96 to 104 atoms): 25 to 33 s each on one H100."]}